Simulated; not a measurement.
{"film": "amorphous In–Sc oxide (In:Sc = 5:1)", "defect": "an oxygen vacancy", "series": "Oxygen vacancies in amorphous In–Sc oxide (In:Sc = 5:1), from site to site", "method": "Plane-wave PAW DFT in our DFT code, at the one k-point (¼, ¼, ¼) and at the film's own fixed lattice. r²SCAN found the structures, with the middle of a smooth cutoff at 330 eV in the searches and then at 540 eV. HSE06, DD-PBE0 and HISS are single points at those structures, at 510 eV. DD-PBE0 has 1/ε∞ = 0.246 of exact exchange, by the film's calculated ε∞, and HISS is a double range-separated hybrid. An even number of electrons was relaxed without spin, and then tested for a lower magnetic state in r²SCAN, but in the hybrids only at saddles with a narrow gap. \"HSE06, relaxed\" is no single point, but has each structure converged again in HSE06. At each charge DFT relaxed starting structures about the site, and for a full shell that stayed there a learned potential proposed more. The lowest form at the site was taken, which needn't be the lowest in the cell. Where hops were searched, it then settled, step by step, into any lower minimum that it reaches with its electrons kept, either over less than 0.2 eV or, if that minimum is no hop away, by a way no higher than its lowest hop. Values are for the settled form unless they say otherwise. A vacancy lies at that O site of the perfect film which is left over when all O are matched to those by the least movement, so it can move while trapped electrons stay on some of the same metals. An ionised one often settles at another site, and its main level then includes that move. Annealing, which wasn't done, would let an ionised one find lower sites and the glass close up further about it, and so raise its levels. Where no other start held two electrons, some moved metals or an O by 1 to 3 Å to make room for them, and how fast such a form arises is unknown. A formation energy has the Fermi level at the conduction edge, counts O from ½O₂ and H from ½H₂ at rest, and has Kumagai and Oba's correction for a charge's images. A level (q/q′) is the Fermi level at which those charges tie. Levels are counted from the same method's conduction edge in the perfect cell, with its atoms at rest, so a negative one is in the gap and a positive one in the band. That edge is at Γ, from a 2×2×2 mesh. Electrons that spread over more than a quarter of the atoms are the band's, and give no value. Atoms' shares and charges, lengths and harmonic wavenumbers are r²SCAN's. A free energy adds the ideal gas and three modes for each atom that comes or goes, and no other change in the film's vibrations or edges. To see whether the glass itself had relaxed, each full shell's form was undone, with any missing O put back in the best of up to 25 holes. A form one hop away wasn't, and may include such a gain. It's the end of one of the lowest few hops, and others may end lower. A metal counts as bonded to O and to H within 2.65 and 2.45 Å for In and 2.7 and 2.5 Å for Sc. A bond to O is broken or made if it passes that by 0.15 Å on both sides. Coordinates are in Å from the O, the vacant site, the H or the middle of two H.", "film's_making": "The film is modelled by 6 cubic and periodic cells of 150 atoms, with no surface and no hydrogen of their own. They're fully oxidised (In at +3, Sc at +3), so no cation dopes them, and they have no carriers. A learned potential cooled each from a melt, at 30 K/ps from 1,900 to 700 K, at no pressure. Its cations began mixed at random, and cells so small can't show whether they would separate. 2 more of this film's cells were dropped for beginning to crystallise. r²SCAN relaxed the cells to zero pressure, though a cube keeps a shear stress, mostly of 1 to 2 GPa, and aged them: it put a vacancy (neutral, and +2) or a proton at each O, or a hydride beside each metal atom, relaxed, undid that and relaxed again, and kept forms that were over 0.04 eV lower with no O–O or metal–metal bond. A wider search can still find lower ones. A sputtered or ALD film isn't made so, and its structure may differ.", "known_errors": "A random sample of defects was repeated, across some tens of amorphous oxides of In or Sn with various other cations. At the same structures, 34 r²SCAN levels differed in VASP by 0.03 eV, and 70 formation energies by 0.05 (root mean squares; 2 and 4% of the gap). From each method's conduction edge, 136 levels lay on average 0.53 eV higher in r²SCAN than in the RPA with G₀W₀'s edge, and 0.38 higher in HSE06 (20 and 14% of G₀W₀'s gap). DD-PBE0's and HISS's differed from the RPA's by 2 and 4% of it (root mean squares), though their gaps are 19 and 23% wider. None of those was a one-electron level, or that of a hydroxyl's own search. The following tests are of the same methods in amorphous In–Ga–Zn oxides, and not in this film. At 34 sites r²SCAN's search was repeated with twice the effort and another seed. Of their 60 forms, 49 kept their energy within 0.05 eV. Seven came out lower, by up to 0.4 eV (about 30% of r²SCAN's gap), and four higher, by up to 0.75. Forms in five compositions were relaxed again in cells eight times as large, in r²SCAN at the lower cutoff and with no new search. Some bare vacancies then gave their electrons to the band, and fell by 0.4 to 1.5 eV (30% of r²SCAN's gap or more), so the small cell can hold forms that a film wouldn't. They were all three neutral ones whose filled level lay within 0.3 eV of the conduction edge, three of 13 from there to 0.7, and seven of nine at +1 within 0.6, but none of 13 deeper forms. With electrons kept at the defect, 39 levels moved by 0.05 eV (root mean square; 4% of that gap), and 81 formation energies by 0.06, but 20 others, in which more than five atoms move over 0.5 Å, by 0.18 (15%). Where the ionised vacancy barely stays at its site, how far it settles depends on the search. ", "lab_check": "Nothing that this method gives for defects in this film has been checked against measurements. Against six measured amorphous oxides with Sn or Mg, HSE06's gaps were on average 31% too narrow, and HISS's and DD-PBE0's 12 and 15% off (root mean squares). What follows is of the same method in oxides of In, Ga and Zn alone. We found no measured thermodynamic level or formation energy of this defect in an amorphous film, so those and their trends with composition are unchecked. In crystalline ZnO, each method makes the vacancy deep, with no stable +1 charge, as is observed. Its filled level's depth there was 32% (1.0 eV) less than its absorption peak's energy in HSE06, which misses our bar of 0.8 eV, and 9 to 11% less in DD-PBE0 and HISS. With no bar set, 53 neutral vacancies' filled levels in amorphous InGaZnO₄ were compared with the mean optical depths of states in two sorts of transistor, which were put down to vacancies only by comparison with DFT. On average HSE06's were 17 and 31% too shallow, DD-PBE0's 36 and 13% too deep, and HISS's within 15%. HSE06's gap of amorphous InGaZnO₄ is 21% under measured ones, and DD-PBE0's and HISS's are 8 to 9% over.", "cell": {"atoms": "In50 Sc10 O90", "side_Å": 12.53, "film's_density_g/cm³": 6.45}, "site": "cell 6, site 117 (In3Sc), an O that was chosen at random, apart from its cell's others", "that_O_in_the_perfect_film": {"its_metals_(and_how_many_O_each_has)": "Sc at 2.09 Å (6 O), In at 2.19 Å (6 O), In at 2.28 Å (6 O), In at 2.46 Å (5 O)", "Bader_charge_e": -1.36, "electron's_potential_energy_over_the_mean_at_O_eV": -0.11, "atoms_within_3.5_Å_xyz": "O 0.00 0.00 0.00; Sc 1.90 0.65 0.59; In 0.18 0.66 -2.08; In 0.55 -2.17 -0.43; In -2.40 -0.55 -0.08; Sc -1.18 2.03 1.49; O -2.39 1.49 -0.05; O 2.50 -1.48 0.23; O -1.54 -2.24 -1.04; O 0.93 2.35 1.54; In -0.22 -1.05 2.80; O 0.57 -1.51 -2.54; O -2.14 -0.89 1.97; O 2.51 0.43 -1.69; O 1.78 -0.24 2.47; O 0.79 2.62 -1.66; O -1.83 0.23 -2.65; O 0.22 -2.80 1.65"}, "cell's_gap_eV": {"r²SCAN": 1.61, "HSE06": 2.54, "DD-PBE0": 3.21, "HISS": 3.45, "HSE06, relaxed": 2.6}, "calculated_static_permittivity_in_the_correction": 18.0, "charges": [{"charge": "+2", "starting_structures": "23, of which 23 went to another place or bonding", "has_settled_at_another_O_site": {"its_metals_(and_how_many_O_each_has)": "Sc at 2.13 Å (5 O), Sc at 2.16 Å (5 O), Sc at 2.18 Å (6 O), In at 2.26 Å (5 O)", "Bader_charge_e": -1.37, "electron's_potential_energy_over_the_mean_at_O_eV": 0.45}, "from_the_chosen_site_Å": 2.95, "film's_change": {"furthest_move": "O by 2.83 Å", "move_over_0.5_Å": "10 O, 1 Sc and 2 In", "bonds_broken": "6 In–O and 3 Sc–O", "bonds_made": "7 In–O and 3 Sc–O"}, "atoms_within_3.5_Å_xyz": "Sc 0.42 1.69 -0.16; O 1.69 0.12 -1.06; O -1.51 1.36 -0.42; O -1.00 -1.15 1.49; O 1.56 0.73 1.49; Sc -2.28 -0.44 0.06; Sc 1.24 -1.98 -1.15; In 1.00 -1.11 2.21; O -0.71 -2.30 -1.51; O 1.14 -2.68 0.79; O 0.31 3.00 1.40; O -0.19 0.27 -3.34; In 3.30 0.91 0.25", "formation_energy_eV": {"r²SCAN": 2.13, "HSE06": 2.23, "DD-PBE0": 2.83, "HISS": 3.27, "HSE06, relaxed": 2.28}, "of_which_the_images'_correction_in_r²SCAN_eV": 0.21}, {"charge": "+1", "starting_structures": "4, of which 2 gave electrons to the conduction band", "trapped_electrons": {"of_the_highest_filled_level": "In with 5 O has 15% (and gains 0.32 e), Sc with 5 O has 11% (and gains 0.08 e), In with 5 O has 8% (and gains 0.17 e)", "closest_of_those_metals": "In–Sc at 3.29 Å, against 3.18 in the perfect film"}, "film's_change": {"furthest_move": "In by 0.35 Å"}, "trapped_electrons'_Kohn–Sham_level_eV": {"r²SCAN": -0.28, "HSE06": -0.62, "DD-PBE0": -1.24, "HISS": -1.0, "HSE06, relaxed": -0.7}, "formation_energy_eV": {"r²SCAN": 4.56, "HSE06": 4.47, "DD-PBE0": 4.79, "HISS": 5.28, "HSE06, relaxed": 4.5}, "of_which_the_images'_correction_in_r²SCAN_eV": 0.09}, {"charge": "0", "starting_structures": "42, of which 9 gave electrons to the conduction band", "trapped_electrons": {"of_the_highest_filled_level": "In with 3 O has 25% (and gains 0.87 e), Sc with 5 O has 9% (and gains 0.08 e), In with 5 O has 6% (and gains 0.18 e)", "closest_of_those_metals": "In–Sc at 3.03 Å, against 3.18 in the perfect film"}, "film's_change": {"furthest_move": "O by 0.76 Å", "move_over_0.5_Å": "3 O, 2 In and 1 Sc", "bonds_broken": "3 In–O and 1 Sc–O", "bonds_made": "4 In–O and 1 Sc–O"}, "atoms_within_3.5_Å_xyz": "In -0.15 0.76 -1.43; In 0.59 -2.15 -0.50; Sc 2.14 0.66 0.55; O -2.10 1.26 -0.06; O 0.79 1.94 1.48; In -2.67 -0.77 0.16; O -1.56 -2.13 -1.01; Sc -1.23 2.05 1.64; O 2.50 -1.46 0.21; In -0.19 -1.02 2.84; O 0.64 -1.49 -2.63; O 1.85 -0.29 2.46; O -2.15 -0.76 2.12; O 0.20 -2.69 1.61; O 2.68 0.49 -1.58; O 0.73 2.67 -1.68; O -1.89 0.40 -2.67", "trapped_electrons'_Kohn–Sham_level_eV": {"r²SCAN": -0.55, "HSE06": -0.99, "DD-PBE0": -1.62, "HISS": -1.4, "HSE06, relaxed": -1.11}, "formation_energy_eV": {"r²SCAN": 4.53, "HSE06": 4.34, "DD-PBE0": 4.35, "HISS": 4.91, "HSE06, relaxed": 4.33}}], "level_(+2/0)_from_the_conduction_edge_eV": {"r²SCAN": 1.2, "HSE06": 1.05, "DD-PBE0": 0.76, "HISS": 0.82, "HSE06, relaxed": 1.03}, "stable_charge_at_the_conduction_edge,_before_any_hop": {"r²SCAN": "+2", "HSE06": "+2", "DD-PBE0": "+2", "HISS": "+2", "HSE06, relaxed": "+2"}, "those_methods_agree_on_it": true, "levels_with_every_charge_at_the_chosen_site_eV": {"(+1/0)": {"r²SCAN": -0.03, "HSE06": -0.13, "DD-PBE0": -0.44, "HISS": -0.37, "HSE06, relaxed": -0.16}}, "notes": ["At charge +1, in r²SCAN, the highest filled level lies over the conduction edge or within 0.6 eV of it, so in a larger cell the band may take its electrons.", "At charge 0, r²SCAN's search found a way under 0.2 eV high on which it gives electrons to the conduction band.", "At charge 0, the film doesn't go back once the defect is undone, but in r²SCAN stays 0.17 eV over where it began."], "note_on_the_runs": "A run of rough relaxations has up to four, with the time of all and the steps of the longest.", "run_times": ["rough r²SCAN relaxations of a search, in our DFT code, 45 runs (149 to 150 atoms): 53 to 2,291 s each on 4 vCPUs (AMD EPYC, Intel Xeon).", "relaxations with a learned potential, and not DFT (149 atoms): 9 s on one shared H100.", "r²SCAN relaxation and single point, in our DFT code, 6 runs (149 to 150 atoms): 183 to 408 s each on 8 vCPUs (AMD EPYC, Intel Xeon).", "single points in HSE06, DD-PBE0, HISS, with the search for lower states, in our DFT code, 4 runs (149 to 150 atoms): 630 to 3,093 s each on 16 vCPUs (AMD EPYC, Intel Xeon).", "HSE06 relaxation and single point, in our DFT code, 4 runs (149 to 150 atoms): 329 to 1,607 s each on 16 vCPUs (AMD EPYC, Intel Xeon).", "the molecule O₂ in each method, in our DFT code (2 atoms): 246 s on 8 vCPUs (AMD EPYC).", "r²SCAN force constants by finite differences, in our DFT code (150 atoms): 168 s on 8 vCPUs (AMD EPYC).", "single points in r²SCAN, HSE06, DD-PBE0, HISS, with the search for lower states, in our DFT code (150 atoms): 3,633 s on 32 vCPUs (Intel Xeon).", "single points in HSE06, with the search for lower states, in our DFT code (150 atoms): 34 s on one H100."]}